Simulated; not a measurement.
{"formula": "MgZrPdAu", "space_group": "F-43m", "property": "relaxed structure and formation energy", "method": {"name": "r²SCAN", "program": "our DFT code", "known_error": "On alloys and other crystals with few anions or none in our tests, it missed measured formation enthalpies by 0.05 eV per atom and volumes by 1.5% on average. Its competing phases and elements may have used any of our builds. Put on one zero, their energies agreed within 0.13 meV per atom in nine of ten, but about one magnetic run in fifty ended in another state."}, "notes": ["A learned potential took the relaxation's first steps, and DFT finished it. No distortion of lower symmetry was looked for, except any that an order of spins or orbitals brings, so the crystal may be unstable against one.", "The values with spin–orbit coupling rest on a further run, with no atom moved. All the others leave it out. In our tests on six compounds, our DFT code and VASP differed by 0.01 eV per atom on average in the coupling's effect on the formation energy.", "The hull is built from a list of measured and predicted phases of these elements, in the same method. Most of those were relaxed by a learned potential and then loosely by DFT, which in a few left the potential's cell as it was.", "In our tests the cohesive energies of 22 transition metals missed by 0.4 eV per atom on average, and a compound carries its elements' errors in proportion.", "The states at the Fermi level are averaged over about 0.1 eV.", "Our list of phases has no other structure of this formula, so none was compared."], "values": {"formation_energy_eV_per_atom": -0.664, "energy_above_hull_meV_per_atom": 8, "cohesive_energy_eV_per_atom": 4.39, "band_gap_eV": 0.0, "states_at_fermi_level_per_eV_per_atom": 0.6, "unenhanced_sommerfeld_coefficient_mJ_per_K2_per_mol_of_atoms": 1.41, "density_g_per_cm3": 9.65, "volume_Å3_per_atom": 18.02, "magnetic_order": "none", "formation_energy_with_spin_orbit_eV_per_atom": -0.68, "band_gap_with_spin_orbit_eV": 0.0, "states_at_fermi_level_with_spin_orbit_per_eV_per_atom": 0.6, "dimensions_of_bonding": 3, "is_polar": false, "nearest_neighbours_Å": {"Mg–Au": 2.86, "Mg–Pd": 2.86, "Zr–Pd": 2.86}, "neighbours": {"Mg": "4 Pd at 2.86 Å, 4 Au at 2.86 Å and 6 Zr at 3.30 Å", "Zr": "4 Pd at 2.86 Å, 4 Au at 2.86 Å and 6 Mg at 3.30 Å", "Pd": "4 Zr at 2.86 Å, 4 Mg at 2.86 Å and 6 Au at 3.30 Å", "Au": "4 Mg at 2.86 Å, 4 Zr at 2.86 Å and 6 Pd at 3.30 Å"}, "lowest_mixture_of_other_formulas": [{"formula": "MgZrAu2", "space_group": "Fm-3m", "share_of_atoms": 0.5, "formation_energy_eV_per_atom": -0.644, "structure_is_from": "the Materials Project"}, {"formula": "MgZrPd2", "space_group": "Fm-3m", "share_of_atoms": 0.5, "formation_energy_eV_per_atom": -0.7, "structure_is_from": "the Materials Project"}], "energy_above_that_mixture_meV_per_atom": 8}, "structure": {"cell": {"a": 6.606}, "sites": [["Mg", "4a", 0, 0, 0], ["Zr", "4b", 0.5, 0.5, 0.5], ["Pd", "4c", 0.25, 0.25, 0.25], ["Au", "4d", 0.75, 0.75, 0.75]], "relaxed_in": "r²SCAN", "before_relaxation": {"source": "a calculated one from the Open Quantum Materials Database", "space_group": "F-43m", "cell": {"a": 6.652}, "sites": [["Mg", "4a", 0, 0, 0], ["Zr", "4b", 0.5, 0.5, 0.5], ["Pd", "4c", 0.25, 0.25, 0.25], ["Au", "4d", 0.75, 0.75, 0.75]]}}, "notes_on_the_results": {"notes": ["The formation energy is relative to hcp Mg, ω-Zr (lower in r²SCAN than its usual form), fcc Pd (ferromagnetic in r²SCAN, unlike the real metal; the moments lower that metal by about 10 meV per Pd atom) and fcc Au.", "No lower state came from starting with parallel or opposed spins."]}, "run_times": {"relaxation_and_ground_state": ["The learned potential PET-MAD, first guess at the structure, which DFT may not use (4 atoms): 12 s on 4 vCPUs (AMD EPYC).", "Our DFT code, r²SCAN single point, 8 runs: from 4 s (4 atoms, 8×8×8 k-mesh, light settings) to 16 s (8 atoms, 256 k-points, spin-polarised, light settings) on 4 vCPUs (AMD EPYC), summing to 64 s.", "Our DFT code, r²SCAN relaxation, 2 runs (4 atoms): 10 s (8×8×8 k-mesh, 4 steps) and 17 s (14×14×14 k-mesh, 3 steps) on 4 vCPUs (AMD EPYC).", "Our DFT code, r²SCAN single point with band energies (4 atoms, 9×9×9 k-mesh, bands at 108 k-points): 9 s on 4 vCPUs (AMD EPYC).", "Our DFT code, r²SCAN single point with density of states (4 atoms, 12×12×12 k-mesh): 13 s on 4 vCPUs (AMD EPYC).", "Our DFT code, r²SCAN+SOC single point with density of states (4 atoms, 12×12×12 k-mesh): 11 s on 16 vCPUs (AMD EPYC).", "Together these used 11 vCPU-minutes."]}}